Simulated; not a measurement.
{"formula": "Sr4Pd3P", "space_group": "Pmm2", "property": "plasma frequency and Fermi velocity", "method": {"name": "r²SCAN", "program": "The DFT code and BoltzTraP2 26.3.1", "known_error": "In our tests on 28 metals, its plasma frequencies missed the measured ones by 13% in the median and were mostly too high, most of all in the magnets Fe and FeSn, at 1.7 and 2.6 times the measured."}, "notes": ["BoltzTraP2 interpolated the bands from 424 irreducible k-points. The sums over the Fermi surface are at 300 K, without spin–orbit coupling. The plasma frequency is Drude's, unscreened. All electrons are taken to have one mean free path λ, which isn't calculated. Correlations that make electrons heavier are left out."], "structure": {"cell": {"a": 4.396, "b": 4.46, "c": 11.16}, "sites": [["Sr", "1a", 0, 0, 0], ["Sr", "1b", 0, 0.5, 0.2799], ["Sr", "1c", 0.5, 0, 0.5073], ["Sr", "1d", 0.5, 0.5, 0.7842], ["Pd", "1a", 0, 0, 0.7181], ["Pd", "1b", 0, 0.5, 0.5703], ["Pd", "1c", 0.5, 0, 0.1816], ["P", "1d", 0.5, 0.5, 0.0892]], "relaxed_in": "r²SCAN", "starting_structure": "a calculated one from the Alexandria database"}, "values": {"plasma_frequency_eV": 2.06, "rms_fermi_velocity_1e5_m_per_s": 3.03, "resistivity_times_mean_free_path_1e-16_ohm_m2": 46.9, "lowest_plasma_frequency_eV": 1.31, "highest_plasma_frequency_eV": 2.49, "resistivity_times_mean_free_path_along_best_axis_1e-16_ohm_m2": 33.2, "resistivity_times_mean_free_path_along_worst_axis_1e-16_ohm_m2": 89.9}, "ground_state": {"method": "r²SCAN", "program": "dft", "energy_above_hull_meV_per_atom": 50, "magnetic_order": "none"}, "notes_on_the_results": {"notes": ["The plasma frequency is 2.49 eV along b, 2.20 along a and 1.31 along c, with a root mean square of 2.06. On their own k-mesh, these sums have 0.48 states per eV and atom at the Fermi level.", "The resistivity times λ is 33.2 × 10⁻¹⁶ Ω m² along b, 43.9 along a and 89.9 along c, with a harmonic mean of 46.9."]}, "run_times": {"this_property": ["r²SCAN single point with band energies (8 atoms, 196 k-points, bands at 72 k-points): 36 s on 4 vCPUs (AMD EPYC).", "r²SCAN single point with band energies, 4 runs (8 atoms, 196 k-points): from 13 s to 18 s (both of those: bands at 320 k-points) on 16 vCPUs, summing to 64 s.", "BoltzTraP2, band interpolation and Boltzmann transport, 3 runs (8 atoms, 4 bands): from 3 s (72 irreducible k-points) to 4 s (424 irreducible k-points) on 4 vCPUs (AMD EPYC), summing to 10 s.", "Together these used 20 vCPU-minutes."]}}